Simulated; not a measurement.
{"formula": "KEuSiS4", "space_group": "P2_1", "property": "the f ion's valence, multiplet and levels, and the gap that they leave", "method": {"name": "the Hubbard-I limit, starting from the crystal as relaxed in r²SCAN", "program": "Elk 10.2.4; Quantum ESPRESSO 7.5 for the free ion's tabulated level and orbital", "run_in": "PBEsol", "as_run": ["Hubbard-I limit, from all-electron PBEsol without spin in Elk, with Eu's 4f electrons held in its core. The model omits their mixing with the bands, and their crystal field. The count is changed on every Eu at once, so a dilute one's levels may differ."], "by_quantity": ["band gap: PBEsol with Hubbard-I f levels", "effective moment of the f ion: the free ion's multiplets, at 300 K", "position of the lowest empty 4f level, valence of the f ion: Hubbard-I limit"], "in_general": "All-electron PBEsol holds the f electrons in the core. Half an electron more or fewer gives the energy to gain or lose one. The free ion's multiplets are added, scaled to the lanthanides' measured spectra and ionisation energies (NIST). Mixing, crystal field and relaxation are left out. The loss energy is within 0.4 eV of EuO's and Ce₂O₃'s measured gaps, the gain energy 1 eV under Eu₂O₃'s (arXiv:1203.6771, cond-mat/0503667). Elk gives the crystal's levels, Quantum ESPRESSO the free ion's level and orbital, and TRIQS its multiplets. Our own scripts integrate the orbital's repulsion, add these up and choose the valence.", "caveats": ["PBEsol puts the filled bands too high.", "The ground state's runs didn't search the filling of the open d or f shell, so a state of lower energy, perhaps with a gap, may have been missed.", "The f level, and any gap that it sets, moves by about 0.3 eV with the size of the sphere in which the f electrons are held."]}, "notes": ["Hubbard-I limit, from all-electron PBEsol without spin in Elk, with Eu's 4f electrons held in its core. The model omits their mixing with the bands, and their crystal field. The count is changed on every Eu at once, so a dilute one's levels may differ."], "values": {"f_ion's_valence_in_the_Hubbard-I_limit": 3, "energy_to_lift_an_f_electron_into_the_empty_bands_in_the_Hubbard-I_limit_in_eV": 8.1, "energy_to_bring_an_electron_from_the_filled_bands_into_the_f_shell_in_the_Hubbard-I_limit_in_eV": 1.1, "gap_in_the_Hubbard-I_limit_where_it_is_zero_or_a_4f_level_sets_it_in_eV": 1.1, "PBEsol_gap_of_the_bands_other_than_f_at_the_valence_in_the_Hubbard-I_limit_in_eV": 2.6, "free_f_ion's_effective_moment_at_300_K_in_μB": 3.1}, "structure": {"cell": {"a": 6.569, "b": 6.721, "c": 8.583, "beta": 107.27}, "sites": [["K", "2a", 0.2308, 0, 0.4341], ["Eu", "2a", 0.2665, 0.0304, 0.9449], ["Si", "2a", 0.2822, 0.482, 0.1807], ["S", "2a", 0.0856, 0.4328, 0.9378], ["S", "2a", 0.0894, 0.4787, 0.3373], ["S", "2a", 0.4833, 0.7539, 0.772], ["S", "2a", 0.4654, 0.7469, 0.2064]], "relaxed_in": "r²SCAN", "starting_structure": "a measured one from the Crystallography Open Database"}, "notes_on_the_results": {"notes": ["Eu is trivalent here, with six 4f electrons. For each Eu, it would cost 8.1 eV to lift one into the empty bands and 1.1 eV to bring one in from the filled bands.", "With trivalent Eu, the other bands have a gap of 2.6 eV, which PBEsol usually makes 1 to 2 eV too small. PBEsol puts the filled bands too high. With Eu³⁺ filling the cells of 15 hosts, the cost of gaining an electron came out 0.2 to 2 eV under the peak of its charge-transfer absorption in them (Dorenbos, J. Mater. Chem. C 11, 8129, 2023), and least so beside Ti, V or S. The smallest gap is that from the filled bands to 4f, here 1.1 eV.", "Before rounding, the two costs add up to 9.2 eV. Of that, 2.6 eV is the bands' gap, and −0.4 eV comes from Hund's rules and spin–orbit coupling. The other 7.0 eV is mostly the screened repulsion U between evenly spread 4f electrons, and partly the Fermi level's shift as the other bands fill or empty.", "The free ion's ground multiplet is ⁷F0, with no moment of its own, and the next lies 54 meV higher. Its effective moment at 300 K is 3.1 μB, all from higher multiplets.", "Leaving the ion in an excited multiplet gives further strong peaks, which cost up to 1.1 eV more in photoemission, and up to 5.3 eV more in inverse photoemission (3.5 for the strongest peak)."]}, "run_times": {"this_calculation": ["Elk, PBEsol all-electron ground state with f electrons in the core, 3 runs (14 atoms): 3.8 to 4.3 min each on 16 vCPUs (AMD EPYC), summing to 12 min."]}}